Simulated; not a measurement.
{"formula": "Bi8S3", "space_group": "R-3m", "property": "optical response and colour of a metal", "method": {"name": "r²SCAN+rVV10", "program": "dft", "known_error": "In our tests on 21 metals, its reflectance near 633 nm missed the measured one by 4 percentage points in the median, but by 19 to 28 in copper, TiN and AuAl₂, and in an earlier test by 38 in VN."}, "notes": ["The spectrum is that of independent particles, without local fields or spin–orbit coupling. The free electrons' damping isn't calculated, but taken as 0.1 eV. The transitions between bands are smeared by 0.1 eV, and their lifetimes, which would smooth peaks and dips, are left out.", "A reflectance is a flat surface's at normal incidence, and the colour is that of its mirror reflection in daylight. They and ε are means over polarisations. The film is free-standing and has that mean ε, and the sunlight is AM1.5G. The sphere is far smaller than the wavelength, and a value for a range is a mean over photon energy.", "Local fields would change ε most for light polarised perpendicular to its layers."], "caution": "Some of these results are doubtful; see the notes after them.", "values": {"unscreened_plasma_energy_of_free_electrons_eV": null, "polarisation_of_plasmon_and_onset": "none, as they are those of the mean ε", "lowest_plasmon_eV": null, "interband_onset_eV": null, "reflectance_percent": {"450 nm": 61, "550 nm": 54, "633 nm": 52, "650 nm": 51}, "permittivity_at_633_nm": {"ε1": 17, "ε2": 23}, "interband_ε2": {"0.5 eV": 40, "0.75 eV": 28, "1 eV": 22, "1.25 eV": 20, "1.5 eV": 18, "2 eV": 24, "3 eV": 26, "5 eV": 5.9}, "colour_CIELAB": {"L*": 79, "a*": 0, "b*": -6, "C*": 6}, "sunlight_absorbed_by_an_opaque_piece_percent": 47, "daylight_through_a_10_nm_film_percent": 15, "width_of_hyperbolic_range_eV": 0.0, "absorption_of_a_small_sphere_in_water_um2_per_um3": {"400 to 700 nm": 7.8, "700 to 1350 nm": 3.8}, "mean_interband_ε2_from_800_to_2500_nm": 24}, "structure": {"cell": {"a": 4.306, "c": 63.286}, "sites": [["Bi", "6c", 0, 0, 0.084], ["Bi", "6c", 0, 0, 0.1801], ["Bi", "6c", 0, 0, 0.3596], ["Bi", "6c", 0, 0, 0.4443], ["S", "3a", 0, 0, 0], ["S", "6c", 0, 0, 0.2864]], "relaxed_in": "r²SCAN+rVV10", "starting_structure": "a calculated one, made by putting other elements into a structure from the Materials Project or the Crystallography Open Database and relaxing it with the learned potential PET-OMat"}, "ground_state": {"method": "r²SCAN+rVV10", "program": "dft", "energy_above_hull_meV_per_atom": 37, "magnetic_order": "none"}, "notes_on_the_results": {"notes": ["In this method it is a semimetal, whose few free carriers depend on how the Fermi level is smeared. Their plasma energy comes out about 1.0 eV (1.1 across c and 0.9 along c), which is too rough to count as a value, and the plasmon gets none either.", "Up to 8 eV, the mean ε₂ of the transitions between bands has a local peak of 32 at 2.6 eV. It is already over 1 at 0.3 eV, the lowest energy that is looked at, so no onset is given.", "At 633 nm, depending on the polarisation, it reflects 54% across c and 48% along c, a contrast of 6 points.", "The absorption of a small sphere of it in water has no strong, clear peak between 0.5 and 5 eV, but rises to 83 μm² per μm³ by 5 eV. The sphere's plasmon needs ε₁ near −3.5 and a small ε₂.", "From 7.45 eV to 8 eV, the highest that is looked at, ε₁ is negative for one polarisation and positive for another, and that is the widest of several such stretches. But to count as hyperbolic it has to be larger in size than ε₂ in both, and no such range is 0.05 eV wide. Within that stretch it comes nearest at 7.68 eV, where ε is −1.1 + 3.1i across c and 0.59 + 3.0i along c.", "The remaining notes are on the crystal's structure and ground state.", "The ground state's bands, in r²SCAN+rVV10, touch or overlap only slightly, and that functional can close a real gap.", "Spin–orbit coupling takes the ground state's density of states at the Fermi level from 0.06 to 0.26 per eV per atom."]}, "run_times": {"this_property": ["r²SCAN+rVV10 single point with independent-particle optics (11 atoms, 121 k-points, 92 empty bands): 24 min on 4 vCPUs (AMD EPYC)."]}}